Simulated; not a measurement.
{"formula": "Sc5RuZn4", "space_group": "P4/mmm", "property": "optical response and colour of a metal", "method": {"name": "r²SCAN", "program": "dft", "known_error": "In our tests on 21 metals, its reflectance near 633 nm missed the measured one by 4 percentage points in the median, but by 19 to 28 in copper, TiN and AuAl₂, and in an earlier test by 38 in VN."}, "notes": ["The spectrum is that of independent particles, without local fields or spin–orbit coupling. The free electrons' damping isn't calculated, but taken as 0.1 eV. The transitions between bands are smeared by 0.1 eV, and their lifetimes, which would smooth peaks and dips, are left out.", "A reflectance is a flat surface's at normal incidence, and the colour is that of its mirror reflection in daylight. They and ε are means over polarisations. The film is free-standing and has that mean ε, and the sunlight is AM1.5G. The sphere is far smaller than the wavelength, and a value for a range is a mean over photon energy.", "The lowest plasmon is taken as the first energy at which ε₁ rises through zero with an ε₂ under 2, or under 5 if that zero is sharp. The strongest peak of energy loss can lie far higher. Over 8 eV ε₁ often grazes zero, so the plasmon can be many eV wide, and another zero could have counted. Its energy hasn't been tested against measurement."], "structure": {"cell": {"a": 3.298, "c": 16.595}, "sites": [["Sc", "1a", 0, 0, 0], ["Sc", "2g", 0, 0, 0.2033], ["Sc", "2g", 0, 0, 0.4093], ["Ru", "1d", 0.5, 0.5, 0.5], ["Zn", "2h", 0.5, 0.5, 0.1007], ["Zn", "2h", 0.5, 0.5, 0.3051]], "relaxed_in": "r²SCAN", "starting_structure": "a calculated one from the Open Quantum Materials Database"}, "values": {"unscreened_plasma_energy_of_free_electrons_eV": 4.55, "polarisation_of_plasmon_and_onset": "none, as they are those of the mean ε", "lowest_plasmon_eV": 13.29, "interband_onset_eV": null, "reflectance_percent": {"450 nm": 47, "550 nm": 45, "633 nm": 49, "650 nm": 49}, "permittivity_at_633_nm": {"ε1": 1.1, "ε2": 16}, "interband_ε2": {"0.5 eV": 14, "0.75 eV": 6.2, "1 eV": 9.0, "1.25 eV": 15, "1.5 eV": 19, "2 eV": 15, "3 eV": 12, "5 eV": 8.7}, "colour_CIELAB": {"L*": 73, "a*": 3, "b*": 0, "C*": 3}, "sunlight_absorbed_by_an_opaque_piece_percent": 48, "daylight_through_a_10_nm_film_percent": 31, "width_of_hyperbolic_range_eV": 0.0, "absorption_of_a_small_sphere_in_water_um2_per_um3": {"400 to 700 nm": 17, "700 to 1350 nm": 7.6}, "mean_interband_ε2_from_800_to_2500_nm": 12}, "ground_state": {"method": "r²SCAN", "program": "dft", "energy_above_hull_meV_per_atom": 3, "magnetic_order": "none"}, "notes_on_the_results": {"notes": ["The free electrons' plasma energy is 4.55 eV (4.6 across c and 4.5 along c). The mean ε₁ first rises through zero at 1.06 eV, but with an ε₂ of 12 that is too damped to count as a plasmon. The lowest zero that is sharp, or has little loss, is the plasmon at 13.29 eV.", "Up to 8 eV, the mean ε₂ of the transitions between bands has local peaks of 19 at 1.6 eV and 13 at 4.1 eV. It is already over 1 at 0.3 eV, the lowest energy that is looked at, so no onset is given. A clear window, in which it stays under 1 just above the plasmon, is looked for only where the plasmon lies under 5 eV.", "At 633 nm, depending on the polarisation, it reflects 50% across c and 46% along c, a contrast of 5 points by the unrounded values.", "Between 0.5 and 5 eV, a small sphere of it in water absorbs with its most prominent peak at 0.92 eV, where its cross-section for each volume is 8.9 μm² per μm³ and ε is −4.1 + 8.4i for the polarisation that absorbs most. By 5 eV that cross-section has risen further, to 60. The sphere's plasmon needs ε₁ near −3.5 and a small ε₂.", "From 0.98 eV to 1.37 eV, ε₁ is negative for one polarisation and positive for another, and that is the widest of several such stretches. But to count as hyperbolic it has to be larger in size than ε₂ in both, and no such range is 0.05 eV wide. Within that stretch it comes nearest at 1.13 eV, where ε is 6.8 + 15i across c and −6.0 + 12i along c."]}, "run_times": {"this_property": ["r²SCAN single point with independent-particle optics (10 atoms, 507 k-points, 146 bands, k·p interpolation between the k-points): 1.7 min on 4 vCPUs (AMD EPYC)."]}}